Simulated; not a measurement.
{"formula": "Bi2Sn3Te2S4", "space_group": "R-3m", "property": "orbital make-up of the electronic states", "method": {"name": "r²SCAN+rVV10, with Löwdin's projections of the states", "program": "our DFT code", "known_error": "In our tests on 61 crystals, our DFT code and VASP agreed within 0.05 eV on a centre and 1 point on a share nine times in ten, but another choice of orbitals often changes a share by 10 to 60% of itself, and typically moves a centre by 0.1 eV, or by 0.3 for an early metal's d and 0.7 for a metal's p."}, "notes": ["Our DFT code projects the states on free atoms' orbitals, made orthogonal by Löwdin's method, and our own script averages over energy, so counts and shares are approximate.", "A shell's centre is the mean energy of the middle 80% of its filled states, over all its element's atoms, and its marks are the means around their 10% and 90% points. Its count includes its share of the bonds, so a formally empty shell has one too.", "Energies are from the valence-band top, and states are counted down to −17 eV. A shell may have gaps between its marks, so its centre is a mean and needn't be a level. Weight in a distant band can pull a mark far out, and the centre too.", "The shares of the highest filled and the lowest empty state are means over any states that are degenerate with them. Those within 0.3 eV can differ, since a flatter band nearby can outweigh that state.", "The rest of the states lies in shells that aren't named, such as most elements' outer s, or in no orbital, as between the atoms.", "These states are calculated without spin–orbit coupling, which would split Bi 6p, Sn 5p and Te 5p, and could mix or swap the make-up of the band edges.", "The remaining notes are on the crystal's structure and ground state.", "Without spin–orbit coupling, the gap in r²SCAN+rVV10 of a compound of Pb, Bi or Po can be far wider than the real one, as it is in PbTe and Bi₂Te₃."], "values": {"filled_shells": {"Bi 6s": {"electrons_per_atom": 2.0, "centre_eV": -11.1, "lower_mark_eV": -13.8, "upper_mark_eV": -4.8}, "Bi 6p": {"electrons_per_atom": 2.5, "centre_eV": null, "lower_mark_eV": null, "upper_mark_eV": -1.9}, "Sn 5s": {"electrons_per_atom": 1.9, "centre_eV": -5.98, "lower_mark_eV": -9.2, "upper_mark_eV": -0.9}, "Sn 5p": {"electrons_per_atom": 1.6, "centre_eV": null, "lower_mark_eV": null, "upper_mark_eV": -1.7}, "Te 5s": {"electrons_per_atom": 1.9, "centre_eV": -11.21, "lower_mark_eV": -12.9, "upper_mark_eV": -7.9}, "Te 5p": {"electrons_per_atom": 4.3, "centre_eV": -2.78, "lower_mark_eV": -5.5, "upper_mark_eV": -1.2}, "S 3p": {"electrons_per_atom": 4.6, "centre_eV": -3.51, "lower_mark_eV": -6.6, "upper_mark_eV": -1.3}}, "shares_within_0.3_eV_of_the_valence_band_top_percent": {"S 3p": 40, "Sn 5s": 26, "Te 5p": 15, "Sn 5p": 8, "Bi 6p": 5, "Bi 6s": 2, "the rest": 4}, "shares_within_0.3_eV_of_the_conduction_band_bottom_percent": {"Sn 5p": 46, "Te 5p": 15, "Bi 6p": 11, "S 3p": 4, "Bi 6s": 3, "Sn 5s": 2, "Te 5s": 1, "the rest": 17}, "shares_of_the_highest_filled_state_percent": {"S 3p": 32, "Te 5p": 31, "Sn 5s": 18, "Bi 6s": 8, "Sn 5p": 5, "Bi 6p": 1, "the rest": 6}, "shares_of_the_lowest_empty_state_percent": {"Sn 5p": 50, "Bi 6p": 19, "Te 5p": 5, "Te 5s": 4, "Bi 6s": 2, "the rest": 21}}, "structure": {"cell": {"a": 4.175, "c": 60.435}, "sites": [["Bi", "6c", 0, 0, 0.4437], ["Sn", "3a", 0, 0, 0], ["Sn", "6c", 0, 0, 0.2792], ["Te", "6c", 0, 0, 0.193], ["S", "6c", 0, 0, 0.0806], ["S", "6c", 0, 0, 0.3603]], "relaxed_in": "r²SCAN+rVV10", "starting_structure": "a calculated one, made by putting other elements into a structure from the Materials Project or the Crystallography Open Database and relaxing it with the learned potential PET-OMat"}, "ground_state": {"method": "r²SCAN+rVV10", "program": "our DFT code", "energy_above_hull_meV_per_atom": 55, "magnetic_order": "none"}, "notes_on_the_results": {"notes": ["Part of Bi 6p lies far down, among the s bands, which pull its lower mark down to −10.6 eV, and can pull its centre too, which comes out at −4.27 eV, so neither is given as a value.", "Part of Sn 5p lies far down, among the s bands, which pull its lower mark down to −13.6 eV, and can pull its centre too, which comes out at −5.08 eV, so neither is given as a value."]}, "run_times": {"this_property": ["Our DFT code, r²SCAN+rVV10 single point with density of states (11 atoms, 8×8×8 k-mesh, 15×15×15 k-mesh for the density of states): 51 s on 16 vCPUs (AMD EPYC)."]}}